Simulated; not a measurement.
{"formula": "ScNbRh2", "space_group": "P4/mmm", "property": "optical response and colour of a metal", "method": {"name": "r²SCAN", "program": "dft", "known_error": "In our tests on 21 metals, its reflectance near 633 nm missed the measured one by 4 percentage points in the median, but by 19 to 28 in copper, TiN and AuAl₂, and in an earlier test by 38 in VN."}, "notes": ["The spectrum is that of independent particles, without local fields or spin–orbit coupling. The free electrons' damping isn't calculated, but taken as 0.1 eV. The transitions between bands are smeared by 0.1 eV, and their lifetimes, which would smooth peaks and dips, are left out.", "A reflectance is a flat surface's at normal incidence, and the colour is that of its mirror reflection in daylight. They and ε are means over polarisations. The film is free-standing and has that mean ε, and the sunlight is AM1.5G. The sphere is far smaller than the wavelength, and a value for a range is a mean over photon energy. The dip is the lowest clear local minimum from 390 to 750 nm, and its place is only rough.", "The lowest plasmon is taken as the first energy at which ε₁ rises through zero with an ε₂ under 2, or under 5 if that zero is sharp. The strongest peak of energy loss can lie far higher. Over 8 eV ε₁ often grazes zero, so the plasmon can be many eV wide, and another zero could have counted. Its energy hasn't been tested against measurement."], "values": {"unscreened_plasma_energy_of_free_electrons_eV": 5.53, "least_unscreened_plasma_energy_over_polarisations_eV": 5.23, "polarisation_of_plasmon_and_onset": "along c", "lowest_plasmon_eV": 11.87, "interband_onset_eV": null, "reflectance_percent": {"450 nm": 48, "550 nm": 56, "633 nm": 60, "650 nm": 60}, "permittivity_at_633_nm": {"ε1": -3.8, "ε2": 24}, "dip_in_reflectance": {"wavelength_nm": 410, "reflectance_percent": 44}, "interband_ε2": {"0.5 eV": 40, "0.75 eV": 34, "1 eV": 36, "1.25 eV": 35, "1.5 eV": 28, "2 eV": 23, "3 eV": 13, "5 eV": 14}, "plasmonic_quality_−ε1/ε2_at_633_nm": 0.16, "colour_CIELAB": {"L*": 80, "a*": 0, "b*": 8, "C*": 8}, "sunlight_absorbed_by_an_opaque_piece_percent": 39, "daylight_through_a_10_nm_film_percent": 22, "width_of_hyperbolic_range_eV": 0.0, "absorption_of_a_small_sphere_in_water_um2_per_um3": {"400 to 700 nm": 14, "700 to 1350 nm": 4.7}, "mean_interband_ε2_from_800_to_2500_nm": 34}, "structure": {"cell": {"a": 3.018, "c": 7.058}, "sites": [["Sc", "1a", 0, 0, 0], ["Nb", "1b", 0, 0, 0.5], ["Rh", "2h", 0.5, 0.5, 0.2468]], "relaxed_in": "r²SCAN", "starting_structure": "a calculated one from the Alexandria database"}, "ground_state": {"method": "r²SCAN", "program": "dft", "energy_above_hull_meV_per_atom": 82, "magnetic_order": "none"}, "notes_on_the_results": {"notes": ["The free electrons' plasma energy is 5.53 eV (5.2 across c and 6.1 along c). The plasmon is given for light polarised along c, where the crystal conducts best. That polarisation's ε₁ first rises through zero at 1.52 eV, but with an ε₂ of 13 that is too damped to count as a plasmon. The lowest zero that is sharp, or has little loss, is the plasmon at 11.87 eV.", "Up to 8 eV, the mean ε₂ of the transitions between bands has a local peak of 19 at 3.8 eV. For light polarised along c, the ε₂ of the transitions between bands is already over 1 at 0.3 eV, the lowest energy that is looked at, so no onset is given. A clear window, in which it stays under 1 just above the plasmon, is looked for only where the plasmon lies under 5 eV.", "At 633 nm, depending on the polarisation, it reflects 60% across c and 58% along c, a contrast of 2 points.", "The absorption of a small sphere of it in water has no strong, clear peak between 0.5 and 5 eV, but rises to 37 μm² per μm³ by 5 eV. The sphere's plasmon needs ε₁ near −3.5 and a small ε₂.", "From 2.24 eV to 2.91 eV, ε₁ is negative for one polarisation and positive for another, and that is the widest of several such stretches. But to count as hyperbolic it has to be larger in size than ε₂ in both, and no such range is 0.05 eV wide. Within that stretch it comes nearest at 2.51 eV, where ε is −3.4 + 18i across c and 2.6 + 13i along c."]}, "run_times": {"this_property": ["r²SCAN single point with independent-particle optics (4 atoms, 968 k-points, 484-point k-mesh for the optics, 70 bands, k·p interpolation between the k-points): 33 s on 4 vCPUs (AMD EPYC)."]}}